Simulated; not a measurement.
{"formula": "K2Sn(SO4)2", "space_group": "R-3m", "property": "orbital make-up of the electronic states", "method": {"name": "r²SCAN, with Löwdin's projections of the states", "program": "our DFT code", "known_error": "In our tests on 61 crystals, our DFT code and VASP agreed within 0.05 eV on a centre and 1 point on a share nine times in ten, but another choice of orbitals often changes a share by 10 to 60% of itself, and typically moves a centre by 0.1 eV, or by 0.3 for an early metal's d and 0.7 for a metal's p."}, "notes": ["Our DFT code projects the states on free atoms' orbitals, made orthogonal by Löwdin's method, and our own script averages over energy, so counts and shares are approximate.", "A shell's centre is the mean energy of the middle 80% of its filled states, over all its element's atoms, and its marks are the means around their 10% and 90% points. Its count includes its share of the bonds, so a formally empty shell has one too.", "What a shell has below the lowest energy that is counted, as in the 2s bands of N, O and F, is left out, so its count can be short.", "Energies are from the valence-band top, and states are counted down to −12 eV, or −17 for K 3p and Sn 5s. A shell may have gaps between its marks, so its centre is a mean and needn't be a level. Weight in a distant band can pull a mark far out, and the centre too.", "The shares of the highest filled and the lowest empty state are means over any states that are degenerate with them. Those within 0.3 eV can differ, since a flatter band nearby can outweigh that state.", "The rest of the states lies in shells that aren't named, such as most elements' outer s, or in no orbital, as between the atoms. Most metals' empty p shells aren't projected on, so their neighbours' counts and shares take in part of that weight.", "These states are calculated without spin–orbit coupling, which would split Sn 5p.", "The remaining notes are on the crystal's structure and ground state.", "The gap in r²SCAN is typically 20 to 30% too narrow, by our tests."], "structure": {"cell": {"a": 5.473, "c": 20.696}, "sites": [["K", "6c", 0, 0, 0.2014], ["Sn", "3a", 0, 0, 0], ["S", "6c", 0, 0, 0.4007], ["O", "6c", 0, 0, 0.3297], ["O", "18h", 0.1478, 0.8522, 0.5747]], "relaxed_in": "r²SCAN", "starting_structure": "a calculated one, made by putting other elements into a structure from the Materials Project or the Crystallography Open Database and relaxing it with the learned potential PET-OMat"}, "values": {"filled_shells": {"K 3p": {"electrons_per_atom": 6.0, "centre_eV": -11.74, "lower_mark_eV": -11.9, "upper_mark_eV": -11.5}, "Sn 5s": {"electrons_per_atom": 1.9, "centre_eV": -3.43, "lower_mark_eV": -7.2, "upper_mark_eV": -0.2}, "Sn 5p": {"electrons_per_atom": 0.8, "centre_eV": -4.48, "lower_mark_eV": -8.5, "upper_mark_eV": -2.3}, "S 3p": {"electrons_per_atom": 1.2, "centre_eV": -6.6, "lower_mark_eV": -7.0, "upper_mark_eV": -5.1}, "O 2p": {"electrons_per_atom": 4.9, "centre_eV": -3.35, "lower_mark_eV": -7.1, "upper_mark_eV": -1.0}}, "shares_within_0.3_eV_of_the_valence_band_top_percent": {"O 2p": 64, "Sn 5s": 33, "the rest": 3}, "shares_within_0.3_eV_of_the_conduction_band_bottom_percent": {"Sn 5p": 81, "O 2p": 7, "S 3p": 2, "the rest": 10}, "shares_of_the_highest_filled_state_percent": {"O 2p": 64, "Sn 5s": 33, "the rest": 3}, "shares_of_the_lowest_empty_state_percent": {"Sn 5p": 80, "O 2p": 5, "S 3p": 2, "the rest": 12}}, "ground_state": {"method": "r²SCAN", "program": "our DFT code", "energy_above_hull_meV_per_atom": 38, "magnetic_order": "none"}, "notes_on_the_results": {"notes": ["The highest energy at which K 3p holds most of the states is −11.47 eV, and the next band begins 1.45 eV above that."]}, "run_times": {"this_property": ["Our DFT code, r²SCAN single point with density of states (13 atoms, 6×6×6 k-mesh, 12×12×12 k-mesh for the density of states): 23 s on 16 vCPUs (Intel Xeon)."]}}